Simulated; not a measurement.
{"formula": "In2SnSe", "space_group": "I-42d", "property": "surface energy and work function", "of": {"face": "(1 0 1)", "termination": "half a plane of In, with Se at 0.71 Å, In at 1.41 Å and Sn at 2.14 Å beneath it as cut"}, "method": {"name": "r²SCAN+rVV10 on a slab", "program": "dft", "known_error": "In our r²SCAN tests, work functions were 0.2 eV too low on average and up to 0.7 (37 faces of 16 crystals), and five elements' mean surface energies within 21% of measurement; compounds' are untested."}, "notes": ["The surface stress is rough: in our test on one face of a metal, it went from 0.8 to 1.9 N/m with the mesh and the thickness.", "The cut leaves half of one plane on each side, and a face that ends in a whole plane can have very different values.", "The cut breaks 6.6 In–Se (2.76 Å) and 2.2 In–Sn (2.78 Å) bonds per nm², for the two new faces together.", "The slab is bare and stoichiometric. A learned potential (PET-OMat) chose its cut and starting positions, from which r²SCAN+rVV10 relaxed it. A reconstruction may have been missed, and no other thickness was tried.", "The values leave out spin–orbit coupling."], "caution": "Some of these results are doubtful; see the notes after them.", "values": {"surface_energy_J_per_m2": 0.59, "work_function_eV": null, "tensile_surface_stress_averaged_over_directions_N_per_m": 0.9, "outer_atoms_move_out_from_slab_middle_A": {"In": -0.53}}, "structure": {"cell": {"a": 6.34, "c": 12.959}, "sites": [["In", "8d", 0.2526, 0.25, 0.125], ["Sn", "4a", 0, 0, 0], ["Se", "4b", 0, 0, 0.5]], "relaxed_in": "r²SCAN+rVV10", "starting_structure": "a calculated one from the Alexandria database", "slab": {"atoms": 48, "thickness_A": 17.1, "surface_cell": {"a": 6.34, "b": 14.43, "gamma": 90.0}}}, "ground_state": {"method": "r²SCAN+rVV10", "program": "dft", "energy_above_hull_meV_per_atom": 54, "magnetic_order": "none"}, "notes_on_the_results": {"notes": ["The crystal has next to no gap, but the slab has one of 0.54 eV, and its Fermi level is taken at the middle of that. So its levels are unreliable, and aren't given as values.", "Relaxing forms new Sn–Se bonds of 2.78 Å.", "It moves In atoms by up to 1.6 Å, so the values are of a face that has rearranged, and may no longer end as it was cut.", "Another cut of this face gives 0.63 J/m², as the mean of its two sides.", "Another cut of this face gives 0.58 J/m², as the mean of its two sides.", "The remaining notes are on the crystal's structure and ground state.", "The ground state's bands, in r²SCAN+rVV10, touch or overlap only slightly, and that functional can close a real gap."]}, "run_times": {"this_property": ["The learned potential PET-OMat, first guess at the structure, which DFT may not use (8 atoms): 8 s on 4 vCPUs (AMD EPYC).", "The learned potential PET-OMat, screening and relaxations of candidate slabs, 3 runs (at most 112 atoms): from 48 s (1 face) to 4.0 min (13 faces) on 16 vCPUs, summing to 6.1 min.", "r²SCAN+rVV10 relaxation in a fixed cell (24 atoms, 25 k-points, cell with vacuum, 5 steps): 81 s on 16 vCPUs (AMD EPYC).", "r²SCAN+rVV10 relaxation in a fixed cell (16 atoms, 36 k-points, cell with vacuum, 5 steps): 2.9 min on 4 vCPUs (Intel Xeon 6975P-C).", "r²SCAN+rVV10 single point (24 atoms, 49 k-points, cell with vacuum): 6 s on one H100 GPU.", "r²SCAN+rVV10 single point, 3 runs: from 19 s (8 atoms, 735 k-points) to 38 s (16 atoms, 81 k-points, cell with vacuum) on 16 vCPUs (AMD EPYC), summing to 83 s.", "r²SCAN+rVV10 single point with band energies (24 atoms, 49 k-points, bands at 20 k-points, cell with vacuum): 7 s on one H100 GPU.", "r²SCAN+rVV10 single point with band energies, 3 runs (cell with vacuum): from 42 s (16 atoms, 81 k-points, bands at 16 k-points) to 4.0 min (48 atoms, 35 k-points, bands at 17 k-points) on 16 vCPUs (AMD EPYC), summing to 8.3 min.", "r²SCAN+rVV10 relaxation in a fixed cell, 3 runs (cell with vacuum): from 3.0 min (48 atoms, 18 k-points, 8 steps) to 4.8 min (48 atoms, 20 k-points, 7 steps) on 16 vCPUs, summing to 11 min.", "r²SCAN+rVV10 single point, 6 runs: from 46 s (8 atoms, 756 k-points) to 3.0 min (48 atoms, 35 k-points, cell with vacuum) on 16 vCPUs (AMD EPYC), summing to 11 min.", "Together these used 11 vCPU-hours and 12 s of an H100.", "These runs were for 5 cuts of its faces together."]}}